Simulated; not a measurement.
{"formula": "Sr3Ni2Al7", "space_group": "R-3m", "property": "plasma frequency and Fermi velocity", "method": {"name": "r²SCAN", "program": "The DFT code and BoltzTraP2 26.3.1", "known_error": "In our tests on 28 metals, its plasma frequencies missed the measured ones by 13% in the median and were mostly too high, most of all in the magnets Fe and FeSn, at 1.7 and 2.6 times the measured."}, "notes": ["BoltzTraP2 interpolated the bands from 663 irreducible k-points. The sums over the Fermi surface are at 300 K, without spin–orbit coupling. The plasma frequency is Drude's, unscreened. All electrons are taken to have one mean free path λ, which isn't calculated. Correlations that make electrons heavier are left out."], "values": {"plasma_frequency_eV": 4.28, "rms_fermi_velocity_1e5_m_per_s": 5.29, "resistivity_times_mean_free_path_1e-16_ohm_m2": 15.0, "lowest_plasma_frequency_eV": 4.07, "highest_plasma_frequency_eV": 4.38, "resistivity_times_mean_free_path_along_best_axis_1e-16_ohm_m2": 14.4, "resistivity_times_mean_free_path_along_worst_axis_1e-16_ohm_m2": 16.4}, "structure": {"cell": {"a": 5.721, "c": 25.821}, "sites": [["Sr", "3a", 0, 0, 0], ["Sr", "6c", 0, 0, 0.1451], ["Ni", "6c", 0, 0, 0.3347], ["Al", "3b", 0, 0, 0.5], ["Al", "18h", 0.1663, 0.8337, 0.262]], "relaxed_in": "r²SCAN", "starting_structure": "a calculated one from the Alexandria database"}, "ground_state": {"method": "r²SCAN", "program": "dft", "energy_above_hull_meV_per_atom": 89, "magnetic_order": "none"}, "notes_on_the_results": {"notes": ["The plasma frequency is 4.38 eV in the ab plane and 4.07 along c, with a root mean square of 4.28. On their own k-mesh, these sums have 0.51 states per eV and atom at the Fermi level.", "The resistivity times λ is 14.4 × 10⁻¹⁶ Ω m² in the ab plane and 16.4 along c, with a harmonic mean of 15.0."]}, "run_times": {"this_property": ["r²SCAN single point with band energies (12 atoms, 196 k-points, bands at 40 k-points): 15 s on 4 vCPUs (AMD EPYC).", "r²SCAN single point with band energies, 6 runs (12 atoms, 196 k-points): from 9 s (bands at 98 k-points) to 17 s (bands at 663 k-points) on 16 vCPUs (AMD EPYC), summing to 81 s.", "BoltzTraP2, band interpolation and Boltzmann transport, 4 runs (12 atoms, 7 bands): from 4 s (40 irreducible k-points) to 8 s (264 irreducible k-points) on 4 vCPUs (AMD EPYC), summing to 23 s.", "Together these used 24 vCPU-minutes."]}}